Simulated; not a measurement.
{"formula": "Ca5Pt3", "space_group": "I4/mcm", "property": "surface energy and work function", "of": {"face": "(2 1 1)", "termination": "Ca, with Ca at 0.65 Å and Ca at 0.80 Å beneath it as cut"}, "method": {"name": "r²SCAN on a slab", "program": "dft"}, "notes": ["The cut isn't flat, but goes round some atoms.", "The cut breaks 25.0 Ca–Ca (2.98 to 3.74 Å), 20.0 Ca–Pt (2.91 to 3.45 Å) and 1.0 Pt–Pt (2.98 Å) bonds per nm², for the two new faces together.", "The slab is bare and stoichiometric. A learned potential (PET-OMat) chose its cut and starting positions, from which r²SCAN relaxed it.", "The values leave out spin–orbit coupling."], "caution": "Some of these results are doubtful; see the notes after them.", "values": {"surface_energy_J_per_m2": null, "work_function_eV": null}, "structure": {"cell": {"a": 11.405, "c": 5.957}, "sites": [["Ca", "4b", 0, 0.5, 0.25], ["Ca", "16k", 0.0833, 0.2107, 0], ["Pt", "4a", 0, 0, 0.25], ["Pt", "8h", 0.1553, 0.6553, 0]], "relaxed_in": "r²SCAN", "starting_structure": "a calculated one from the Materials Project", "slab": {"atoms": 48, "thickness_A": 11.6, "surface_cell": {"a": 8.6, "b": 12.04, "gamma": 104.9}}}, "ground_state": {"method": "r²SCAN", "program": "dft", "energy_above_hull_meV_per_atom": 33, "magnetic_order": "none"}, "notes_on_the_results": {"notes": ["More than 3.5 Å below the face, neighbouring atoms move 0.5 Å against each other as the slab relaxes, so it may no longer be a piece of this crystal. So its figures are unreliable, and none is given as a value.", "The remaining notes are on the crystal's structure and ground state.", "Another structure of this formula, one built by analogy with a form of Ca₅Zn₃, in space group I4/mcm too but with its atoms arranged differently, lies 26 meV per atom below the crystal."], "on_the_method": {"known_error": "None applies, since it gives no value."}}, "run_times": {"this_property": ["The learned potential PET-OMat, first guess at the structure, which DFT may not use (16 atoms): 10 s on 4 vCPUs (Intel Xeon).", "The learned potential PET-OMat, screening and relaxations of candidate slabs, 3 runs (at most 112 atoms): from 78 s (1 face) to 6.8 min (12 faces) on 16 vCPUs (AMD EPYC), summing to 9.8 min.", "r²SCAN relaxation in a fixed cell, 6 runs (cell with vacuum): from 40 s (32 atoms, 28 k-points, 4 steps) to 4.0 min (64 atoms, 20 k-points, 6 steps) on 16 vCPUs (AMD EPYC), summing to 11 min.", "r²SCAN single point, 11 runs: from 53 s (32 atoms, 50 k-points, cell with vacuum) to 2.8 min (64 atoms, 35 k-points, cell with vacuum) on 16 vCPUs (AMD EPYC), summing to 16 min.", "Together these used 9.9 vCPU-hours.", "These runs were for 6 cuts of its faces together."]}}